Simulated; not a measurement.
{"formula": "CdO", "space_group": "Fm-3m", "property": "sound speeds, the Debye temperature, and rough estimates of the thermal conductivity", "method": {"name": "Christoffel's equation for sound, starting from the crystal as relaxed in r²SCAN+D4", "program": "dft", "run_in": "r²SCAN+D4", "by_quantity": ["Debye temperature, longitudinal speed of sound, transverse speed of sound: r²SCAN+D4, from the elastic constants"], "in_general": "The elastic constants, from strained cells in the ground state's own method, give the speeds and the Debye temperature. Cahill's model gives the conductivity of a glass, and Slack's formula a rough one for the crystal, with no scattering calculated and the anharmonicity guessed from Poisson's ratio. In our test on 51 measured crystals, with r²SCAN's elastic constants, Slack's was typically off by a factor of 2.6, either way. The ground state's own program gives the stresses. Our own scripts fit the elastic constants to them, and apply the published formulas."}, "values": {"longitudinal_sound_speed_of_a_polycrystal_in_km/s": 5.22, "shear_sound_speed_of_a_polycrystal_in_km/s": 2.57, "Debye_mean_of_the_sound_speeds_in_km/s": 2.88, "highest_sound_speed_in_any_direction_in_km/s": 5.27, "lowest_sound_speed_in_any_direction_in_km/s": 2.52, "acoustic_impedance_of_a_polycrystal_in_MRayl": 43.1, "Debye_temperature_from_the_elastic_constants_in_K": 366, "least_lattice_thermal_conductivity_at_300_K_by_Cahill's_model_in_W/(m_K)": 0.93, "lattice_thermal_conductivity_at_300_K_by_Slack's_formula_in_W/(m_K)": 11.1}, "structure": {"cell": {"a": 4.692}, "sites": [["Cd", "4a", 0, 0, 0], ["O", "4b", 0.5, 0.5, 0.5]], "relaxed_in": "r²SCAN+D4", "starting_structure": "a measured one from the Crystallography Open Database"}, "notes_on_the_results": {"notes": ["Sound, from the elastic constants by the DFT code's r²SCAN+D4: in a polycrystal 5.22 km/s lengthwise and 2.57 in shear, from a bulk modulus of 152 GPa, a shear modulus of 54.5 GPa and a density of 8.26 g/cm³. Its acoustic impedance is 43.1 MRayl.", "The three waves' speeds in km/s are 5.27, 2.52 and 2.52 along a. Over all directions they range from 2.52 to 5.27.", "Debye temperature: 366 K, from a mean speed of 2.88 km/s, which is over the single crystal's directions and weights the slowest waves most.", "Cahill's model gives 0.93 W/(m K) at 300 K for the conductivity that its lattice would have as a glass, which is roughly the least that it could have.", "Slack's formula gives 11 W/(m K) at 300 K, for 2 atoms in the primitive cell and a Grüneisen parameter of 2.05, which is only guessed from Poisson's ratio, 0.34. No scattering of phonons was calculated.", "A scan of these strained cells with the program dftd4 found no sharp step in D4."]}, "run_times": {"this_calculation": ["r²SCAN+D4 relaxation in a fixed cell for the elastic constants, 2 runs (2 atoms, 25×25×25 k-mesh, 1 step): 7 to 24 s each on 16 vCPUs (Intel Xeon).", "r²SCAN+D4 relaxation in a fixed cell for the elastic constants (2 atoms, 25×25×25 k-mesh, 1 step): 7 s on 4 vCPUs (Intel Xeon).", "dftd4, D4 dispersion coefficients under strain (2 atoms): 1 s on 4 vCPUs (AMD EPYC).", "Together these used 8.8 vCPU-minutes."]}}